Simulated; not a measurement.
{"conductor": "W (bcc)", "boundary": "Σ9 (114)[1-10] symmetric tilt boundary", "disorientation_deg": 38.9, "series": ["The resistance of grain boundaries in W (bcc): symmetric tilt about [1-10]", "The resistance of grain boundaries in W (bcc): the misorientation of the (114) twin, on other planes through [1-10]", "The resistance of the Σ9 (114)[1-10] symmetric tilt boundary in cubic conductors"], "method": "Landauer transmission at zero bias between two semi-infinite perfect crystals, from plane-wave PAW DFT in our DFT code, in r²SCAN, PBEsol, LAK (the meta-GGA of Lebeda, Aschebrock and Kümmel) and PBEsol+SOC (with spin–orbit coupling), all on one structure. The junction's potential comes from a slab of 65 atoms, with about 15 Å or more of each crystal, k-points that span 38 Å or more, a Gaussian smearing of 0.1 eV and no search for lower electronic states. The program then solved that slab again with Fermi–Dirac occupations at 300 K, on k-points that it chose for an error of 1% in the resistance (603 inequivalent ones in r²SCAN, where the table of runs counts the first run's). Each crystal's potential comes from a bulk run of its own. The plane waves fade out smoothly around 330 eV in r²SCAN, 330 eV in PBEsol, 570 eV in LAK and 330 eV in PBEsol+SOC. The conductance per area, G, is averaged over the electrons' energies at 300 K, with the atoms at rest, and is summed over 784 inequivalent k-points in r²SCAN, which the program refined. With G₁ and G₂ the perfect crystals' ballistic conductances, the specific resistance is 1/G − (1/G₁ + 1/G₂)/2, a formula that takes the arriving electrons' directions to be randomised. 1 fΩ m² is 10⁻¹⁵ Ω m².", "structure_found_by": "The clean boundary is flat, ordered and at 0 K. 4,197 trials on interatomic potentials, ranked by the learned potential PET-MAD, proposed its forms. r²SCAN relaxed the best in a periodic bicrystal, whose boundaries are about 13 Å apart, and this is the lowest that ended soundly, or the simplest that ties with it. It was then set between two perfect crystals at r²SCAN's lattice, which were held at the offset of that bicrystal's grains, and r²SCAN relaxed the 19 Å between them again, in a slab with about 7 Å or more of each.", "tests": "On 15 ordered grain boundaries in 11 conductors, 25 Å of each crystal in the slab changed the resistance by at most 0.5%. Relaxing a region about 10 Å thicker around each of those boundaries changed its resistance by at most 2%. As a second code, SIESTA with TBtrans repeated 200 of our smaller ordered boundaries in PBEsol, on the same structures and by the same formula. Of those, 95 had a guest, and 183 were drawn at random. It gave no result on 2 more. Our DFT code's whole resistance differed from SIESTA's by a median 1.3%, and by at most 20%.", "lab_check": "This method missed its lab check. As a share of what measured polycrystals show for each boundary crossed, which is itself uncertain by up to twofold, the median resistance of clean coincidence boundaries was about 90% in Al, 20% in Cu and 20% in Ni. Against less certain measurements it was about 50% in Au and 80% in Mo. Aluminium's coherent twin resisted 9 times as much as in its one measurement, in each of two programs. Earlier studies by this method missed too, as real boundaries in bulk metals resisted more than the calculated ones.", "doubts": ["Some of these results are doubtful; see the notes after them."], "results": {"r²SCAN": {"specific_resistance_fOhm_m2": 1.32, "conductance_per_fOhm_m2": 0.4045, "perfect_crystal's_ballistic_conductance_per_fOhm_m2": 0.87, "percent_of_channels_reflected": 53.5, "program's_estimate_of_the_k_sum's_error_in_the_conductance_percent": 0.7}, "PBEsol": {"specific_resistance_fOhm_m2": 1.22, "conductance_per_fOhm_m2": 0.4396, "perfect_crystal's_ballistic_conductance_per_fOhm_m2": 0.952, "percent_of_channels_reflected": 53.8, "program's_estimate_of_the_k_sum's_error_in_the_conductance_percent": 0.7}, "LAK": {"specific_resistance_fOhm_m2": 1.54, "conductance_per_fOhm_m2": 0.3515, "perfect_crystal's_ballistic_conductance_per_fOhm_m2": 0.765, "percent_of_channels_reflected": 54.1, "program's_estimate_of_the_k_sum's_error_in_the_conductance_percent": 0.7}, "PBEsol+SOC": {"specific_resistance_fOhm_m2": 1.6, "conductance_per_fOhm_m2": 0.3527, "perfect_crystal's_ballistic_conductance_per_fOhm_m2": 0.808, "percent_of_channels_reflected": 56.4, "program's_estimate_of_the_k_sum's_error_in_the_conductance_percent": 0.7}}, "range_across_methods_as_percent_of_their_mean": 26.3, "resistivity_that_one_such_boundary_across_a_line_every_10_nm_would_add_uOhm_cm": {"r²SCAN": 13.2, "PBEsol": 12.2, "LAK": 15.4, "PBEsol+SOC": 16.0}, "copper_calculated_likewise": {"boundary": "Σ5 (210)[001] symmetric tilt boundary", "specific_resistance_fOhm_m2": {"r²SCAN": 0.142, "PBEsol": 0.14, "LAK": 0.146}, "this_boundary's_over_that": {"r²SCAN": 9.3, "PBEsol": 8.7, "LAK": 11}}, "the_boundary": {"about": "In r²SCAN, for the clean boundary in the periodic bicrystal. A bond joins atoms within 3.83 Å. An atom is disturbed if its neighbours lie, as a root mean square, over a tenth of the shortest bond from their places in either grain.", "lattice_constants_A": [3.169, 3.169, 3.169], "energy_J_m2": 2.654, "excess_volume_A3_per_A2": 0.35, "repeat's_area_A2": 21.3, "the_boundary's_plane_is": "no mirror or glide plane", "disturbed_atoms_per_nm2": 28.2, "net_bonds_missing_per_nm2": 14.1, "shortest_distances_A": {"bicrystal": {"W–W": 2.59}, "bulk": {"W–W": 2.74}}}, "its_electrons": {"method": "r²SCAN", "percent_reflected_at_0.15_eV_below_the_Fermi_level_at_it_and_0.15_eV_above": [52, 53, 56], "least_and_most_Bader_charge_e": {"between_the_crystals": {"W": [-0.27, 0.28]}, "in_the_lower_crystal": {"W": 0.01}}}, "structure": {"repeat_in_the_plane_A": [[4.4816, 0.0, 0.0], [-2.2408, 4.7535, 0.0]], "lower_crystal": {"fills_the_heights_below_A": 3.233, "vectors_A": [[-4.4816, 0.0, 0.0], [-2.2408, -4.7535, 0.0], [2.2408, 2.1127, 0.7469]], "atoms_A": [["W", 1.12, 2.418, 6.594]]}, "atoms_between_A": [["W", 1.12, 3.474, 3.604], ["W", 1.12, 0.832, 4.352], ["W", -1.12, 2.947, 5.1], ["W", 3.361, 0.308, 5.842], ["W", 1.12, 2.417, 6.604], ["W", -1.12, 4.53, 7.339], ["W", 3.361, 1.893, 8.086], ["W", 1.12, 4.016, 8.821], ["W", 1.12, 1.352, 9.59], ["W", -1.12, 3.487, 10.347], ["W", 3.361, 0.779, 11.03], ["W", 1.12, 2.954, 11.738], ["W", 3.361, 2.342, 13.1], ["W", 1.12, 0.247, 13.385], ["W", 1.12, 2.868, 14.495], ["W", 3.361, 0.71, 15.162], ["W", -1.12, 3.404, 15.915], ["W", 1.12, 1.27, 16.646], ["W", 1.12, 3.932, 17.412], ["W", 3.361, 1.809, 18.139], ["W", -1.12, 4.452, 18.899], ["W", 1.12, 2.333, 19.631], ["W", 3.361, 0.224, 20.395], ["W", -1.12, 2.861, 21.134], ["W", 1.12, 0.75, 21.888]], "upper_crystal": {"fills_the_heights_above_A": 22.254, "vectors_A": [[4.4816, 0.0, 0.0], [2.2408, 4.7535, 0.0], [-2.2408, -2.1127, 0.7469]], "atoms_A": [["W", 1.12, 2.335, 19.64]]}}, "notes_on_the_results": {"doubts": ["In the transmission's longer slab r²SCAN leaves a force of 0.10 eV/Å on a relaxed atom."]}, "run_times": ["r²SCAN relaxation between two leads, in our DFT code (43 atoms): 42 s on 16 vCPUs (AMD EPYC).", "r²SCAN transmission in our DFT code (65 atoms): 7,725 s on 32 vCPUs (AMD EPYC).", "PBEsol transmission in our DFT code (65 atoms): 4,271 s on 32 vCPUs (AMD EPYC).", "LAK transmission in our DFT code (65 atoms): 32,290 s on 32 vCPUs (AMD EPYC).", "PBEsol+SOC transmission in our DFT code (65 atoms): 722 s on one H200."]}